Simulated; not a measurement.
{"formula": "Cu2MgSiSe4", "space_group": "I-42m", "property": "second-order optical susceptibility", "method": {"name": "r²SCAN perturbation theory to third order, for the electrons at low frequency with the ions held", "program": "The DFT code, with our own scripts for the figures over directions", "known_error": "In our tests on CdTe, ZnGeP₂, GaAs and ZnO, whose gaps in r²SCAN are under 1.5 eV, the largest entries were 1.2, 1.2, 1.35 and 3.2 times those measured with infrared light (ZnO's by Zu et al., arXiv:2304.14532), and a smaller entry was far rougher."}, "notes": ["The response has local fields but no excitons, and keeps r²SCAN's own gap, which is about 1.2 eV on its k-mesh, though a mesh can miss the band edges.", "d is half of χ⁽²⁾, in Voigt's notation with x, y and z along a, b and c. Symmetry, and Kleinman's at low frequency, gives the entries that aren't listed, and all change sign in the inverted crystal.", "A powder's d is Kurtz and Perry's root mean square over orientations, which ignores phase matching. The largest d is a size, without its sign.", "Copper's filled 3d levels lie too high in r²SCAN, which often makes the gap far too narrow, so the electrons' response may be several times too large.", "A direction in square brackets is a lattice vector's.", "The remaining notes are on the crystal's structure and ground state.", "r²SCAN puts Cu's and Ag's filled d levels too high, so such a compound's gap is typically 0.6 to 1.1 eV too narrow, and can close."], "values": {"powder_d_pm_per_V": 13.8, "largest_d_with_pump_and_harmonic_polarised_alike_pm_per_V": 18.9, "light_polarised_for_that_d": "along [221]", "d_pm_per_V": {"d14": -16.4}, "refractive_indices_for_light_polarised": {"across c": 2.636, "along c": 2.771}, "miller_ratio_pm_per_V": 0.058}, "structure": {"cell": {"a": 5.681, "c": 10.869}, "sites": [["Cu", "4d", 0, 0.5, 0.25], ["Mg", "2a", 0, 0, 0], ["Si", "2b", 0, 0, 0.5], ["Se", "8i", 0.228, 0.228, 0.3718]], "relaxed_in": "r²SCAN", "starting_structure": "a calculated one from the Open Quantum Materials Database"}, "ground_state": {"method": "r²SCAN", "program": "dft", "energy_above_hull_meV_per_atom": 15, "magnetic_order": "none"}, "notes_on_the_results": {"notes": ["Miller's ratio is the powder's d over the cube of the mean linear susceptibility. The run bounds its own numerical error at 0.01 pm/V in an entry of d."]}, "run_times": {"this_property": ["r²SCAN DFPT Raman tensors and χ⁽²⁾ with their ground state (8 atoms, 4×4×4 k-mesh, 8×8×8 k-mesh for the density and further k-points of its own for the field's response): 8.9 min on 16 vCPUs (Intel Xeon)."]}}